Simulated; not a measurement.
{"formula": "SrPdSn2", "space_group": "R-3m", "property": "Bader charges", "method": {"name": "r²SCAN, with Bader's analysis of the density", "program": "our DFT code", "known_error": "In our tests on over 100 crystals, our DFT code's and VASP's mean charges of an element differed by 0.01 e in the median, and by about 0.3 e at most, in perchlorates, where our DFT code's match a calculation with all the electrons."}, "notes": ["A Bader charge is not an oxidation state: in a salt it's usually smaller, and in an alloy it also counts how the atoms share the space.", "Our own script averages the atoms' charges, and gives any maximum of the density on a bond between two like atoms of a non-metal or metalloid to those atoms.", "Electrons between the atoms, as in an electride, count as an atom's unless the density has a maximum there.", "The values leave out spin–orbit coupling."], "structure": {"cell": {"a": 4.524, "c": 18.022}, "sites": [["Sr", "3a", 0, 0, 0], ["Pd", "3b", 0, 0, 0.5], ["Sn", "6c", 0, 0, 0.2152]], "relaxed_in": "r²SCAN", "starting_structure": "a calculated one from the Alexandria database"}, "values": {"mean_charges_e": {"Sr": 1.38, "Pd": -0.85, "Sn": -0.26}, "mean_basin_volumes_Å3": {"Sr": 21.1, "Pd": 24.4, "Sn": 30.5}}, "ground_state": {"method": "r²SCAN", "program": "our DFT code", "energy_above_hull_meV_per_atom": 22, "magnetic_order": "none"}, "notes_on_the_results": {"notes": ["The remaining notes are on the crystal's structure and ground state.", "The crystal lies 22 meV per atom above another structure of this formula, one built by analogy with a form of SrNiSn₂, in space group Cmcm."]}, "run_times": {"this_property": ["Our DFT code, r²SCAN single point with Bader charges (4 atoms, 2,646 k-points): 31 s on 4 vCPUs (Intel Xeon)."]}}